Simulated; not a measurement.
{"material": "amorphous Al₀.₆Ta₀.₄O₁.₉ on Si", "family": "amorphous insulators on silicon, germanium and other cubic channels", "design": {"channel": "Si", "host": "Al", "guest": "Ta", "share": 0.4, "nitrogen": 0}, "what": "one periodic stack of amorphous Al₀.₆Ta₀.₄O₁.₉ and Si(001), with two interfaces", "formula": "Al24Ta16O92Si88", "method": "A stack is periodic, with two abrupt interfaces on Si(001), and has no native oxide, interlayer, hydrogen or fixed charge. The insulator has just enough extra anions to take the electrons of the faces' cut bonds. The insulator was melted and quenched between the faces by the learned potential PET-MAD, with every mass set to 25 u, under restraints that keep the channel whole, its back bonds free of anions, the anions apart and the film unpolarised. Then r²SCAN relaxed it for up to about eight steps at one k-point, with the channel's inner planes held, and lined up the two sides by the potentials at their atoms. The insulator's edges are medians over 6 cells of the glass alone, which PET-MAD quenched and r²SCAN relaxed. They are from PBE0 with 1/ε∞ of exact exchange, in one snapshot of PET-MAD's zero-point and 300 K vibrations. The channel's edges are HSE06's at r²SCAN's lattice, with the valence edge raised as spin–orbit coupling raises r²SCAN's. The code is our DFT code, but for the channel's lattice and spin–orbit shift and the glass's ε∞, which are VASP's.", "check_against_measurements": {"summary": "This method failed its check, against internal photoemission from one group on 12 channels and photoemission from seven groups on silicon. Between channels, a change in the insulator's conduction edge over the channel's valence edge was 0.68 eV off (root mean square), where 0.5 was allowed and predicting no change gives 0.70. A change of insulator was 0.69 eV off for electrons, against 0.64, and 0.87 for holes, against 0.92. Without silica, both were about twice as far off as predicting no change. Against internal photoemission, the conduction edges of insulators other than silica lay 0.5 eV too low on silicon, on average, and 0.5 eV too high on germanium. Barriers for holes were 0.7 eV too high on average, and Al₂O₃'s and HfO₂'s on silicon 0.9 to 2.3 eV too high. Nine of the alloy channels weren't compared, SiGe among them. The channel's gap, which the barrier for electrons subtracts, is unchecked, as are the density, the permittivity and the bonds.", "properties": {}}, "caveats": ["The potential feels no long-range field, and it sets where the ions near the interface end up, and so the interface's dipole. Melting eight pairs again in r²SCAN moved their mean barriers by up to 0.7 eV, and the standard errors leave that out.", "A stack has a gap if r²SCAN gives it over 0.3 eV at its one k-point. The others are averaged in, and the mean is unsound if they are the majority.", "By our own rule, a cell is partly crystallised if its cations' strongest Bragg peak is over half a perfect crystal's. Glassy ones have 0.15 to 0.4 of it, and some lie between.", "The hybrid's gaps of these glasses can miss those of real films by about 2 eV either way. Silica's is 9.9 eV against a measured 8.9 (Afanas'ev and Stesmans, 2000)."], "why_null": "On silicon, melts by this potential put the conduction edges of Al₂O₃, AlN and ZrO₂ 0.9 to 1.7 eV below those from internal photoemission, so such melts' barriers are left null where the cations are mostly Al or mostly Zr.", "against_photoemission": "This very pair wasn't compared. In the check's Al₂O₃ on Si, the insulator's conduction edge over the channel's valence edge is 1.37 eV below the median of 4 series of measurements (whose values span 0.6 eV), and the barrier for holes is 1.87 eV above the median of 6 series of measurements (whose values span 1.0 eV). This design may miss by another amount.", "this_stack": {"electron_barrier_ev": null, "hole_barrier_ev": null, "r2scan_gap_at_one_k_point_ev": 0.04}, "mean_of_all_stacks": {"electron_barrier_ev": null, "hole_barrier_ev": null, "percent_with_a_gap": 70.0}, "partly_crystallised": false, "strongest_bragg_peak_of_the_cations": 0.205, "mean_atom_of_the_channel_faces": {"bonds_to_insulator_anions": 2.0, "bonds_to_insulator_cations": 0.0, "bonds_along_the_face": 0.0, "share_with_under_four_bonds": 0.0}, "largest_force_left_ev_angstrom": 0.086, "quench_ps": 13.8, "structure_from_learned_potential": {"lattice_angstrom": [[10.88, 0.0, 0.0], [0.0, 10.88, 0.0], [0.0, 0.0, 30.216]], "sites_fractional": [["Si", 0.0202, 0.006, 0.4552], ["Si", 0.2092, 0.2345, 0.4516], ["Si", 0.9706, 0.4852, 0.4475], ["Si", 0.2802, 0.7604, 0.4551], ["Si", 0.478, 0.9777, 0.4512], ["Si", 0.782, 0.2618, 0.4521], ["Si", 0.5311, 0.5222, 0.4545], ["Si", 0.7227, 0.741, 0.4381], ["Si", 0.1167, 0.3774, 0.4039], ["Si", 0.3694, 0.1296, 0.4103], ["Si", 0.1281, 0.864, 0.4098], ["Si", 0.3773, 0.6162, 0.4084], ["Si", 0.6299, 0.37, 0.4094], ["Si", 0.8791, 0.1151, 0.407], ["Si", 0.6104, 0.8817, 0.3989], ["Si", 0.8683, 0.6229, 0.4006], ["Si", 0.9966, 0.2458, 0.3599], ["Si", 0.2484, 0.9987, 0.363], ["Si", 0.0021, 0.7495, 0.3609], ["Si", 0.2493, 0.4992, 0.3614], ["Si", 0.4988, 0.2494, 0.3635], ["Si", 0.7496, 0.0017, 0.3598], ["Si", 0.4922, 0.7436, 0.3589], ["Si", 0.7441, 0.4939, 0.3591], ["Si", 0.125, 0.125, 0.3151], ["Si", 0.375, 0.375, 0.3151], ["Si", 0.125, 0.625, 0.3151], ["Si", 0.375, 0.875, 0.3151], ["Si", 0.625, 0.125, 0.3151], ["Si", 0.875, 0.375, 0.3151], ["Si", 0.625, 0.625, 0.3151], ["Si", 0.875, 0.875, 0.3151], ["Si", 0.0, 0.0, 0.27], ["Si", 0.25, 0.25, 0.27], ["Si", 0.0, 0.5, 0.27], ["Si", 0.25, 0.75, 0.27], ["Si", 0.5, 0.0, 0.27], ["Si", 0.75, 0.25, 0.27], ["Si", 0.5, 0.5, 0.27], ["Si", 0.75, 0.75, 0.27], ["Si", 0.125, 0.375, 0.225], ["Si", 0.375, 0.125, 0.225], ["Si", 0.125, 0.875, 0.225], ["Si", 0.375, 0.625, 0.225], ["Si", 0.625, 0.375, 0.225], ["Si", 0.875, 0.125, 0.225], ["Si", 0.625, 0.875, 0.225], ["Si", 0.875, 0.625, 0.225], ["Si", 0.0, 0.25, 0.18], ["Si", 0.25, 0.0, 0.18], ["Si", 0.0, 0.75, 0.18], ["Si", 0.25, 0.5, 0.18], ["Si", 0.5, 0.25, 0.18], ["Si", 0.75, 0.0, 0.18], ["Si", 0.5, 0.75, 0.18], ["Si", 0.75, 0.5, 0.18], ["Si", 0.125, 0.125, 0.135], ["Si", 0.375, 0.375, 0.135], ["Si", 0.125, 0.625, 0.135], ["Si", 0.375, 0.875, 0.135], ["Si", 0.625, 0.125, 0.135], ["Si", 0.875, 0.375, 0.135], ["Si", 0.625, 0.625, 0.135], ["Si", 0.875, 0.875, 0.135], ["Si", 0.0082, 0.9956, 0.09], ["Si", 0.2465, 0.2503, 0.0891], ["Si", 0.9967, 0.5079, 0.0895], ["Si", 0.2485, 0.7493, 0.089], ["Si", 0.496, 0.0049, 0.0894], ["Si", 0.7501, 0.2466, 0.0924], ["Si", 0.502, 0.5017, 0.0906], ["Si", 0.7488, 0.7473, 0.0892], ["Si", 0.1267, 0.3869, 0.0464], ["Si", 0.3656, 0.1223, 0.0417], ["Si", 0.1223, 0.8666, 0.0408], ["Si", 0.381, 0.6297, 0.0455], ["Si", 0.6249, 0.3686, 0.0483], ["Si", 0.8828, 0.1278, 0.05], ["Si", 0.6241, 0.8785, 0.047], ["Si", 0.8694, 0.6239, 0.0407], ["Si", 0.982, 0.2763, 0.0064], ["Si", 0.2663, 0.9702, 0.9954], ["Si", 0.9715, 0.7688, 0.9936], ["Si", 0.2766, 0.4857, 0.0015], ["Si", 0.4779, 0.272, 0.0029], ["Si", 0.7766, 0.9837, 0.0082], ["Si", 0.4854, 0.7757, 0.0005], ["Si", 0.7628, 0.4666, 0.0009], ["O", 0.2495, 0.7021, 0.503], ["O", 0.3841, 0.0835, 0.7133], ["O", 0.6129, 0.436, 0.5932], ["O", 0.2361, 0.5463, 0.9557], ["Al", 0.4054, 0.0909, 0.7726], ["O", 0.9097, 0.7699, 0.5537], ["O", 0.4452, 0.2699, 0.6384], ["O", 0.1821, 0.936, 0.7463], ["O", 0.2892, 0.1194, 0.5801], ["O", 0.2095, 0.0016, 0.9431], ["O", 0.6983, 0.9082, 0.8014], ["Ta", 0.6263, 0.2787, 0.6206], ["Al", 0.7868, 0.2036, 0.6881], ["O", 0.9983, 0.0361, 0.7992], ["Al", 0.1211, 0.3077, 0.5465], ["O", 0.1092, 0.629, 0.581], ["Al", 0.7575, 0.8115, 0.5353], ["Ta", 0.9328, 0.5816, 0.5495], ["O", 0.0905, 0.3458, 0.7361], ["Al", 0.4531, 0.2377, 0.6984], ["O", 0.4165, 0.6212, 0.7978], ["Al", 0.7866, 0.9901, 0.6115], ["O", 0.9207, 0.5826, 0.8806], ["O", 0.4786, 0.2677, 0.7634], ["Al", 0.8867, 0.1909, 0.8591], ["O", 0.9845, 0.5228, 0.7954], ["O", 0.7973, 0.2352, 0.9044], ["O", 0.8845, 0.3686, 0.4644], ["O", 0.5966, 0.1833, 0.5712], ["O", 0.4413, 0.5685, 0.895], ["O", 0.9532, 0.9756, 0.6062], ["O", 0.5304, 0.4342, 0.8146], ["O", 0.1211, 0.1156, 0.4589], ["O", 0.5476, 0.7507, 0.7375], ["O", 0.2386, 0.5174, 0.6538], ["O", 0.3569, 0.5902, 0.722], ["O", 0.6656, 0.5752, 0.8729], ["Al", 0.2844, 0.6068, 0.906], ["Ta", 0.6171, 0.2641, 0.8114], ["O", 0.6467, 0.0073, 0.8843], ["O", 0.198, 0.7154, 0.7826], ["Ta", 0.3797, 0.7565, 0.7593], ["O", 0.0248, 0.7689, 0.8409], ["O", 0.2498, 0.4549, 0.7921], ["Al", 0.1112, 0.1291, 0.9249], ["O", 0.5498, 0.7177, 0.9575], ["O", 0.6133, 0.2397, 0.6886], ["O", 0.0596, 0.2089, 0.9685], ["O", 0.0099, 0.5659, 0.4904], ["Ta", 0.5451, 0.9265, 0.841], ["Ta", 0.8239, 0.9967, 0.7768], ["O", 0.7414, 0.1253, 0.635], ["O", 0.797, 0.5768, 0.6935], ["O", 0.0113, 0.7267, 0.9452], ["O", 0.3253, 0.8072, 0.6949], ["O", 0.9984, 0.0979, 0.8846], ["Ta", 0.4006, 0.4454, 0.7636], ["Al", 0.3074, 0.2518, 0.6097], ["Al", 0.2688, 0.9686, 0.6998], ["Al", 0.5857, 0.5895, 0.927], ["Al", 0.5183, 0.5922, 0.8428], ["Ta", 0.9596, 0.3579, 0.7721], ["O", 0.2085, 0.2977, 0.4997], ["O", 0.8327, 0.3075, 0.7369], ["O", 0.0458, 0.1921, 0.5782], ["Al", 0.2877, 0.9703, 0.5958], ["O", 0.5692, 0.4894, 0.7318], ["O", 0.5417, 0.0949, 0.8051], ["O", 0.5256, 0.6655, 0.6553], ["O", 0.9909, 0.9679, 0.5058], ["O", 0.0163, 0.4249, 0.5619], ["Al", 0.1471, 0.5726, 0.81], ["O", 0.5421, 0.7586, 0.8462], ["O", 0.4092, 0.958, 0.8777], ["O", 0.1978, 0.9879, 0.6482], ["O", 0.379, 0.3789, 0.9901], ["O", 0.3439, 0.6949, 0.5999], ["Al", 0.0129, 0.9001, 0.5565], ["Al", 0.872, 0.476, 0.6531], ["Al", 0.6519, 0.094, 0.5274], ["O", 0.1629, 0.5696, 0.8677], ["O", 0.6223, 0.6416, 0.456], ["O", 0.8723, 0.8821, 0.9885], ["Ta", 0.1418, 0.1284, 0.8325], ["O", 0.0068, 0.2627, 0.8236], ["Ta", 0.81, 0.5466, 0.8382], ["O", 0.1792, 0.9555, 0.8436], ["O", 0.6823, 0.4986, 0.9576], ["O", 0.0339, 0.437, 0.6564], ["O", 0.7845, 0.3421, 0.6488], ["Ta", 0.0639, 0.1165, 0.6323], ["O", 0.7399, 0.1947, 0.4969], ["O", 0.771, 0.8172, 0.4801], ["O", 0.2292, 0.7599, 0.9035], ["O", 0.5173, 0.4942, 0.5072], ["O", 0.8737, 0.3691, 0.9882], ["O", 0.7789, 0.1486, 0.8159], ["O", 0.6946, 0.8659, 0.635], ["O", 0.41, 0.915, 0.7852], ["Ta", 0.669, 0.6208, 0.7303], ["O", 0.269, 0.153, 0.7937], ["Ta", 0.5586, 0.7914, 0.6124], ["O", 0.8708, 0.5701, 0.6075], ["Al", 0.1733, 0.3758, 0.6863], ["O", 0.3794, 0.8753, 0.9837], ["O", 0.7438, 0.6289, 0.7864], ["Al", 0.1212, 0.4835, 0.6073], ["O", 0.4379, 0.9117, 0.6067], ["O", 0.7844, 0.3798, 0.8233], ["O", 0.9256, 0.8514, 0.7609], ["O", 0.9539, 0.158, 0.6739], ["O", 0.7306, 0.9643, 0.5563], ["Al", 0.6283, 0.5305, 0.5465], ["Al", 0.2258, 0.7172, 0.5584], ["O", 0.7745, 0.0668, 0.7258], ["Ta", 0.6562, 0.15, 0.9193], ["O", 0.5762, 0.2496, 0.8681], ["Al", 0.2645, 0.9111, 0.8935], ["O", 0.7767, 0.551, 0.5262], ["O", 0.6282, 0.7159, 0.5609], ["O", 0.3778, 0.8721, 0.4656], ["O", 0.1923, 0.236, 0.6544], ["O", 0.2118, 0.1891, 0.8839], ["O", 0.5429, 0.0191, 0.4965], ["O", 0.3323, 0.3544, 0.7122], ["Ta", 0.0768, 0.8643, 0.792], ["O", 0.7185, 0.0602, 0.9672], ["Al", 0.0541, 0.6869, 0.8912], ["O", 0.5347, 0.2229, 0.9561], ["Ta", 0.3473, 0.6509, 0.6613], ["O", 0.2311, 0.3747, 0.5845], ["O", 0.1766, 0.874, 0.5681]]}, "structure_after_r2scan": {"lattice_angstrom": [[10.88, 0.0, 0.0], [0.0, 10.88, 0.0], [0.0, 0.0, 30.216]], "sites_fractional": [["Si", 0.0218, 0.0105, 0.4536], ["Si", 0.2101, 0.2391, 0.4498], ["Si", 0.9709, 0.4895, 0.4466], ["Si", 0.2811, 0.7672, 0.4536], ["Si", 0.4799, 0.9836, 0.45], ["Si", 0.7827, 0.2664, 0.4508], ["Si", 0.5332, 0.5277, 0.4537], ["Si", 0.7246, 0.7459, 0.4372], ["Si", 0.1172, 0.3819, 0.4032], ["Si", 0.3707, 0.134, 0.4096], ["Si", 0.1281, 0.8673, 0.4091], ["Si", 0.3773, 0.6197, 0.4084], ["Si", 0.6295, 0.3735, 0.4092], ["Si", 0.8787, 0.1179, 0.4067], ["Si", 0.6115, 0.8858, 0.3983], ["Si", 0.8693, 0.6269, 0.4003], ["Si", 0.9978, 0.2474, 0.3599], ["Si", 0.2498, 0.0007, 0.3627], ["Si", 0.0035, 0.7511, 0.3603], ["Si", 0.2511, 0.5013, 0.3608], ["Si", 0.5005, 0.2513, 0.3627], ["Si", 0.7513, 0.0035, 0.3592], ["Si", 0.4938, 0.7453, 0.359], ["Si", 0.7456, 0.4958, 0.3592], ["Si", 0.125, 0.125, 0.3151], ["Si", 0.375, 0.375, 0.3151], ["Si", 0.125, 0.625, 0.3151], ["Si", 0.375, 0.875, 0.3151], ["Si", 0.625, 0.125, 0.3151], ["Si", 0.875, 0.375, 0.3151], ["Si", 0.625, 0.625, 0.3151], ["Si", 0.875, 0.875, 0.3151], ["Si", 0.0, 0.0, 0.27], ["Si", 0.25, 0.25, 0.27], ["Si", 0.0, 0.5, 0.27], ["Si", 0.25, 0.75, 0.27], ["Si", 0.5, 0.0, 0.27], ["Si", 0.75, 0.25, 0.27], ["Si", 0.5, 0.5, 0.27], ["Si", 0.75, 0.75, 0.27], ["Si", 0.125, 0.375, 0.225], ["Si", 0.375, 0.125, 0.225], ["Si", 0.125, 0.875, 0.225], ["Si", 0.375, 0.625, 0.225], ["Si", 0.625, 0.375, 0.225], ["Si", 0.875, 0.125, 0.225], ["Si", 0.625, 0.875, 0.225], ["Si", 0.875, 0.625, 0.225], ["Si", 0.0, 0.25, 0.18], ["Si", 0.25, 0.0, 0.18], ["Si", 0.0, 0.75, 0.18], ["Si", 0.25, 0.5, 0.18], ["Si", 0.5, 0.25, 0.18], ["Si", 0.75, 0.0, 0.18], ["Si", 0.5, 0.75, 0.18], ["Si", 0.75, 0.5, 0.18], ["Si", 0.125, 0.125, 0.135], ["Si", 0.375, 0.375, 0.135], ["Si", 0.125, 0.625, 0.135], ["Si", 0.375, 0.875, 0.135], ["Si", 0.625, 0.125, 0.135], ["Si", 0.875, 0.375, 0.135], ["Si", 0.625, 0.625, 0.135], ["Si", 0.875, 0.875, 0.135], ["Si", 0.0084, 0.9955, 0.0904], ["Si", 0.2476, 0.2494, 0.0888], ["Si", 0.9983, 0.5064, 0.0891], ["Si", 0.2501, 0.7481, 0.089], ["Si", 0.4974, 0.0033, 0.0891], ["Si", 0.7507, 0.2459, 0.0923], ["Si", 0.5028, 0.5006, 0.0906], ["Si", 0.7495, 0.7469, 0.0889], ["Si", 0.1282, 0.3853, 0.0454], ["Si", 0.3681, 0.1217, 0.041], ["Si", 0.1232, 0.8667, 0.0411], ["Si", 0.3821, 0.6279, 0.045], ["Si", 0.6253, 0.3674, 0.048], ["Si", 0.884, 0.1271, 0.0499], ["Si", 0.6252, 0.878, 0.0458], ["Si", 0.8702, 0.623, 0.0402], ["Si", 0.9823, 0.2749, 0.0059], ["Si", 0.2696, 0.9671, 0.9961], ["Si", 0.9739, 0.7691, 0.9946], ["Si", 0.2797, 0.4835, 0.001], ["Si", 0.4801, 0.2712, 0.0021], ["Si", 0.7803, 0.9828, 0.0079], ["Si", 0.4868, 0.7729, 0.9999], ["Si", 0.7636, 0.4649, 0.0009], ["O", 0.2483, 0.7117, 0.5019], ["O", 0.3945, 0.0895, 0.7133], ["O", 0.6174, 0.4429, 0.5923], ["O", 0.2402, 0.544, 0.9546], ["Al", 0.4199, 0.0938, 0.7727], ["O", 0.9146, 0.7776, 0.5527], ["O", 0.4506, 0.2759, 0.6383], ["O", 0.2239, 0.9113, 0.7488], ["O", 0.2829, 0.1258, 0.5823], ["O", 0.2145, 0.9999, 0.943], ["O", 0.7126, 0.9169, 0.7998], ["Ta", 0.6324, 0.2867, 0.6202], ["Al", 0.7961, 0.212, 0.6867], ["O", 0.0196, 0.0397, 0.7967], ["Al", 0.1243, 0.3157, 0.5456], ["O", 0.1153, 0.6355, 0.5804], ["Al", 0.763, 0.82, 0.5339], ["Ta", 0.9368, 0.5887, 0.5491], ["O", 0.0967, 0.3525, 0.7358], ["Al", 0.461, 0.2457, 0.6986], ["O", 0.426, 0.633, 0.7963], ["Al", 0.7939, 0.9994, 0.6097], ["O", 0.9258, 0.5909, 0.8796], ["O", 0.4888, 0.2772, 0.7628], ["Al", 0.8982, 0.1924, 0.8589], ["O", 0.9927, 0.5248, 0.7954], ["O", 0.8084, 0.2401, 0.903], ["O", 0.8848, 0.3732, 0.4632], ["O", 0.6006, 0.1913, 0.5707], ["O", 0.4462, 0.5711, 0.8928], ["O", 0.9603, 0.984, 0.6047], ["O", 0.5402, 0.4429, 0.8126], ["O", 0.1226, 0.12, 0.4566], ["O", 0.5497, 0.7591, 0.7359], ["O", 0.2493, 0.5162, 0.652], ["O", 0.3555, 0.6031, 0.7222], ["O", 0.671, 0.5727, 0.873], ["Al", 0.2903, 0.6057, 0.9057], ["Ta", 0.6271, 0.2723, 0.8111], ["O", 0.6564, 0.0184, 0.8826], ["O", 0.2003, 0.7114, 0.7848], ["Ta", 0.3753, 0.7686, 0.7567], ["O", 0.0312, 0.7788, 0.8434], ["O", 0.2612, 0.4571, 0.7928], ["Al", 0.1165, 0.1268, 0.9253], ["O", 0.5503, 0.7158, 0.9562], ["O", 0.6209, 0.2444, 0.6878], ["O", 0.0562, 0.2087, 0.9665], ["O", 0.0117, 0.5691, 0.4898], ["Ta", 0.557, 0.9294, 0.8402], ["Ta", 0.8395, 0.0032, 0.7754], ["O", 0.7513, 0.1354, 0.6334], ["O", 0.8023, 0.5894, 0.6933], ["O", 0.0183, 0.728, 0.9462], ["O", 0.3476, 0.8142, 0.6907], ["O", 0.0087, 0.096, 0.8827], ["Ta", 0.4101, 0.4563, 0.7628], ["Al", 0.3124, 0.2612, 0.6094], ["Al", 0.2861, 0.9696, 0.6988], ["Al", 0.5876, 0.5866, 0.9267], ["Al", 0.5263, 0.6, 0.8414], ["Ta", 0.9664, 0.3606, 0.7725], ["O", 0.209, 0.3017, 0.4983], ["O", 0.8405, 0.3132, 0.7361], ["O", 0.0473, 0.2017, 0.5778], ["Al", 0.2918, 0.9753, 0.5965], ["O", 0.5735, 0.5012, 0.7292], ["O", 0.556, 0.1043, 0.8047], ["O", 0.5382, 0.6751, 0.6525], ["O", 0.9962, 0.9727, 0.5047], ["O", 0.0202, 0.4325, 0.5622], ["Al", 0.1542, 0.5681, 0.8108], ["O", 0.5633, 0.7627, 0.8462], ["O", 0.4213, 0.9547, 0.8777], ["O", 0.2044, 0.9939, 0.6497], ["O", 0.3822, 0.3778, 0.9877], ["O", 0.3542, 0.6993, 0.5972], ["Al", 0.0189, 0.9065, 0.5556], ["Al", 0.8762, 0.4879, 0.6535], ["Al", 0.6535, 0.1012, 0.5265], ["O", 0.1658, 0.5696, 0.8682], ["O", 0.625, 0.6464, 0.4553], ["O", 0.8743, 0.8816, 0.9867], ["Ta", 0.1549, 0.1321, 0.8331], ["O", 0.0194, 0.2659, 0.8236], ["Ta", 0.8143, 0.5515, 0.8383], ["O", 0.1928, 0.958, 0.8443], ["O", 0.684, 0.4954, 0.9569], ["O", 0.0391, 0.45, 0.6568], ["O", 0.7906, 0.3522, 0.6487], ["Ta", 0.073, 0.1251, 0.6309], ["O", 0.7419, 0.2009, 0.496], ["O", 0.7759, 0.8224, 0.4787], ["O", 0.2361, 0.7594, 0.9024], ["O", 0.5207, 0.4993, 0.5066], ["O", 0.8733, 0.3667, 0.9872], ["O", 0.7962, 0.1529, 0.814], ["O", 0.7031, 0.8765, 0.6332], ["O", 0.4324, 0.9199, 0.7867], ["Ta", 0.6727, 0.6335, 0.7298], ["O", 0.282, 0.1524, 0.7938], ["Ta", 0.566, 0.8022, 0.6107], ["O", 0.874, 0.5786, 0.6069], ["Al", 0.1804, 0.385, 0.6863], ["O", 0.3802, 0.8716, 0.9817], ["O", 0.7474, 0.6331, 0.7867], ["Al", 0.1273, 0.4906, 0.607], ["O", 0.4438, 0.9222, 0.6052], ["O", 0.7944, 0.3838, 0.8217], ["O", 0.9444, 0.8563, 0.7609], ["O", 0.9637, 0.168, 0.6725], ["O", 0.736, 0.9734, 0.5546], ["Al", 0.6318, 0.5385, 0.5455], ["Al", 0.2321, 0.7236, 0.5577], ["O", 0.791, 0.0717, 0.7241], ["Ta", 0.6673, 0.1562, 0.9198], ["O", 0.5879, 0.2614, 0.8676], ["Al", 0.2762, 0.9108, 0.895], ["O", 0.7809, 0.5579, 0.5258], ["O", 0.6338, 0.7254, 0.5591], ["O", 0.3797, 0.8779, 0.464], ["O", 0.1984, 0.2466, 0.654], ["O", 0.2203, 0.1894, 0.8854], ["O", 0.5447, 0.0269, 0.4952], ["O", 0.341, 0.363, 0.712], ["Ta", 0.0903, 0.8628, 0.7948], ["O", 0.7285, 0.0622, 0.9659], ["Al", 0.0623, 0.6896, 0.8929], ["O", 0.5395, 0.2233, 0.955], ["Ta", 0.3584, 0.6508, 0.6584], ["O", 0.2356, 0.3811, 0.5828], ["O", 0.1816, 0.8802, 0.5683]]}, "definitions": "The barrier for holes is the channel's valence edge less the insulator's, and that for electrons is the insulator's conduction edge less the channel's. By our own rule, the glass's valence edge passes over one filled level for every 20 anions, which in oxides usually puts it 0.2 to 0.7 eV under the highest, and with nitrogen can put it further. Its conduction edge passes over up to as many empty levels that are spread over fewer than ten atoms.", "run_times": ["r²SCAN and HSE06 on the channel's crystal in our DFT code (8 atoms): 26 s on 16 vCPUs (Intel Xeon).", "melt, quench and vibrations of the glass with PET-MAD, 6 runs (110 atoms): 2,132 to 2,252 s each on 4 vCPUs (AMD EPYC).", "r²SCAN relaxation of the glass in our DFT code, 6 runs (110 atoms): 205 to 323 s each on 16 vCPUs (AMD EPYC, Intel Xeon).", "levels of the glass in our DFT code, once with HSE06 and twice with dielectric-dependent PBE0, 6 runs (110 atoms): 183 to 778 s each on 16 vCPUs (AMD EPYC, Intel Xeon).", "melt and quench of the insulator on the channel with PET-MAD, 10 runs (220 atoms): 683 to 1,716 s each on 16 vCPUs (AMD EPYC, Intel Xeon).", "r²SCAN relaxation of the stack in our DFT code, 10 runs (220 atoms): 88 to 521 s each on 16 vCPUs (AMD EPYC, Intel Xeon)."]}